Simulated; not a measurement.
{"formula": "MgZr2Co3", "space_group": "P4/mmm", "property": "electric field gradients and quadrupole couplings", "method": {"name": "r²SCAN", "program": "dft", "known_error": "In our tests on 74 crystals, none a known magnet or with a U, 83 quadrupole couplings lay typically 10% from the measured ones, but small ones can be far off, and in four salts with nearly degenerate d orbitals Fe's Mössbauer splittings were mostly 1.6 to 3 times too large."}, "notes": ["The gradients are for atoms at rest. Vzz is the tensor's principal value of largest size. A coupling is the size of eQVzz/h, for the isotope's tabulated quadrupole moment Q (Stone, IAEA, INDC(NDS)-0833, 2021). A site's number counts its element's sites in the structure's order.", "The gradients are those of the magnetic state, whose order, uneven filling of the orbitals or slight distortion can give a site a gradient or an asymmetry that the structure's symmetry forbids. Where it makes a site's atoms differ, the largest is given. An NQR line leaves out the hyperfine field of that order, which would split it.", "The remaining notes are on the crystal's structure and ground state.", "r²SCAN puts the magnetic metals Cr, Fe and Co too low in energy beside many of their compounds, so one that has been made can seem unstable, most of all where that element is among its competing phases.", "r²SCAN can give a metal moments that are too large, or that the real one lacks, and can choose the wrong order."], "caution": "Some of these results are doubtful; see the notes after them.", "values": {"sites": {"Mg": {"Vzz_1e21_V_per_m2": -0.4, "asymmetry": 0.0, "isotope": "25Mg", "quadrupole_coupling_size_MHz": 1.91, "highest_NQR_line_MHz": 0.574}, "Zr": {"Vzz_1e21_V_per_m2": 1.34, "asymmetry": 0.0, "isotope": "91Zr", "quadrupole_coupling_size_MHz": 5.72, "highest_NQR_line_MHz": 1.72}, "Co1": {"Vzz_1e21_V_per_m2": -3.22, "asymmetry": 0.0, "Vzz_axis": "along c (towards a neighbouring Co)", "isotope": "59Co", "quadrupole_coupling_size_MHz": 32.7, "highest_NQR_line_MHz": 7.01}, "Co2": {"Vzz_1e21_V_per_m2": -0.86, "asymmetry": 0.0, "Vzz_axis": "along c", "isotope": "59Co", "quadrupole_coupling_size_MHz": 8.73, "highest_NQR_line_MHz": 1.87}}}, "structure": {"cell": {"a": 3.187, "c": 9.389}, "sites": [["Mg", "1a", 0, 0, 0], ["Zr", "2g", 0, 0, 0.3251], ["Co", "1d", 0.5, 0.5, 0.5], ["Co", "2h", 0.5, 0.5, 0.1711]], "relaxed_in": "r²SCAN", "starting_structure": "a calculated one from the Alexandria database"}, "ground_state": {"method": "r²SCAN", "program": "dft", "energy_above_hull_meV_per_atom": 57, "magnetic_order": "antiferromagnetic"}, "notes_on_the_results": {"notes": ["By Löwdin's projections, Co1's d orbitals hold 7.77 electrons, and dxy + dx²−y² − (dxz + dyz)/2 − dz² is −0.03, with z along the axis of Vzz; Co2's d orbitals hold 7.90 electrons, and dxy + dx²−y² − (dxz + dyz)/2 − dz² is +0.01, with z along the axis of Vzz. These counts move charge from anions to cations, so they compare only between sites with like neighbours, and to about 0.03 electron. A positive imbalance makes Vzz more positive, but uneven p orbitals, which aren't counted, often outweigh it.", "At Mg and Zr, a coarser mesh of k-points may change the gradient by up to a quarter, or by 0.04 × 10²¹ V/m² where it is small."]}, "run_times": {"this_property": ["r²SCAN single point with electric field gradients, 2 runs (12 atoms, spin-polarised): 18 s (484 k-points) and 32 s (968 k-points) on 16 vCPUs (AMD EPYC).", "r²SCAN single point (12 atoms, 484 k-points, spin-polarised): 19 s on 16 vCPUs (AMD EPYC).", "Together these used 18 vCPU-minutes."]}}